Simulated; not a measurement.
{"formula": "Ca2RhIr2", "space_group": "Immm", "property": "relaxed structure and formation energy", "method": {"name": "r²SCAN", "program": "dft", "known_error": "On alloys and other crystals with few anions or none in our tests, it missed measured formation enthalpies by 0.05 eV per atom and volumes by 1.5% on average. Its competing phases and elements may have used any of our builds. Put on one zero, their energies agreed within 0.13 meV per atom in nine of ten, but about one magnetic run in fifty ended in another state."}, "notes": ["A learned potential took the relaxation's first steps, and DFT finished it. No distortion of lower symmetry was looked for, except any that an order of spins or orbitals brings, so the crystal may be unstable against one.", "The values with spin–orbit coupling rest on a further run, with no atom moved and the spins started along c. All the others leave it out.", "The hull is built from a list of measured and predicted phases of these elements, in the same method. Most of those were relaxed by a learned potential and then loosely by DFT, which in a few left the potential's cell as it was.", "In our tests the cohesive energies of 22 transition metals missed by 0.4 eV per atom on average, and a compound carries its elements' errors in proportion.", "The states at the Fermi level are averaged over about 0.1 eV.", "The formation energy is relative to fcc Ca, fcc Rh and fcc Ir.", "Our list of phases has no other structure of this formula, so none was compared.", "The magnetic orders were compared without spin–orbit coupling, which is strong on Rh, and can change which is lowest.", "r²SCAN can give a metal moments that are too large, or that the real one lacks, and can choose the wrong order."], "caution": "Some of these results are doubtful; see the notes after them.", "structure": {"cell": {"a": 4.613, "b": 4.925, "c": 9.056}, "sites": [["Ca", "4i", 0, 0, 0.3067], ["Rh", "2b", 0, 0.5, 0.5], ["Ir", "4g", 0, 0.2551, 0]], "relaxed_in": "r²SCAN", "before_relaxation": {"source": "a calculated one from the Alexandria database", "space_group": "Immm", "cell": {"a": 4.65, "b": 4.981, "c": 9.062}, "sites": [["Ca", "4i", 0, 0, 0.3061], ["Rh", "2b", 0, 0.5, 0.5], ["Ir", "4g", 0, 0.2549, 0]]}}, "values": {"formation_energy_eV_per_atom": -0.44, "energy_above_hull_meV_per_atom": 45, "cohesive_energy_eV_per_atom": 5.21, "band_gap_eV": 0.0, "states_at_fermi_level_per_eV_per_atom": 0.4, "unenhanced_sommerfeld_coefficient_mJ_per_K2_per_mol_of_atoms": 0.94, "density_g_per_cm3": 9.16, "volume_Å3_per_atom": 20.58, "magnetic_order": "antiferromagnetic", "kind_of_order_is_decided_in_this_method": false, "net_moment_μB_per_formula_unit": 0.0, "formation_energy_with_spin_orbit_eV_per_atom": -0.432, "band_gap_with_spin_orbit_eV": 0.0, "states_at_fermi_level_with_spin_orbit_per_eV_per_atom": 0.46, "dimensions_of_bonding": 3, "is_polar": false, "nearest_neighbours_Å": {"Ir–Ir": 2.41, "Rh–Ir": 2.63, "Ca–Rh": 3.02}, "neighbours": {"Ca": "4 Rh (2 at 3.02 and 2 at 3.61 Å), 6 Ir (2 at 3.05 and 4 at 3.14 Å) and 5 Ca (1 at 3.50 and 4 at 3.53 Å)", "Rh": "4 Ir at 2.63 Å and 8 Ca (4 at 3.02 and 4 at 3.61 Å) [distorted icosahedron]", "Ir": "2 Ir at 2.41 and 2.51 Å, 2 Rh at 2.63 Å and 6 Ca (2 at 3.05 and 4 at 3.14 Å)"}, "lowest_mixture_of_other_formulas": [{"formula": "CaIr2", "space_group": "P6_3/mmc", "share_of_atoms": 0.6, "formation_energy_eV_per_atom": -0.545, "structure_is_by_analogy": true}, {"formula": "CaRh2", "space_group": "P6_3/mmc", "share_of_atoms": 0.225, "formation_energy_eV_per_atom": -0.448, "structure_is_by_analogy": true}, {"formula": "Ca5Rh2", "space_group": "C2/c", "share_of_atoms": 0.175, "formation_energy_eV_per_atom": -0.333, "structure_is_from": "Alexandria"}], "energy_above_that_mixture_meV_per_atom": 45}, "notes_on_the_results": {"notes": ["The magnetic order is undecided, since the lowest states are too close to rank with confidence."]}, "run_times": {"relaxation_and_ground_state": ["The learned potential PET-MAD, first guess at the structure, which DFT may not use (5 atoms): 17 s on 4 vCPUs (Intel Xeon).", "r²SCAN single point, 11 runs: from 7 s (5 atoms, 96 k-points, spin-polarised) to 28 s (5 atoms, 864 k-points, spin-polarised) on 4 vCPUs, summing to 3.0 min.", "r²SCAN single point, 7 runs (10 atoms, spin-polarised): from 8 s to 24 s (both of those: 192 k-points, light settings) on 16 vCPUs, summing to 94 s.", "r²SCAN relaxation, 3 runs (5 atoms, spin-polarised): from 12 s (432 k-points, 6 steps) to 19 s (1,024 k-points, 5 steps) on 16 vCPUs (AMD EPYC), summing to 44 s.", "r²SCAN single point with band energies (10 atoms, 512 k-points, bands at 282 k-points, spin-polarised): 45 s on 16 vCPUs (AMD EPYC).", "r²SCAN single point with density of states (10 atoms, 120 k-points, 960-point k-mesh for the density of states, spin-polarised): 25 s on 16 vCPUs (AMD EPYC).", "r²SCAN+SOC single point with density of states (10 atoms, 120 k-points, 960-point k-mesh for the density of states): 89 s on 16 vCPUs (AMD EPYC).", "Together these used 92 vCPU-minutes."]}}